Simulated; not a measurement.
{"formula": "Cs2Ca(TeO3)2", "space_group": "R-3m", "property": "orbital make-up of the electronic states", "method": {"name": "r²SCAN, with Löwdin's projections of the states", "program": "our DFT code", "known_error": "In our tests on 61 crystals, our DFT code and VASP agreed within 0.05 eV on a centre and 1 point on a share nine times in ten, but another choice of orbitals often changes a share by 10 to 60% of itself, and typically moves a centre by 0.1 eV, or by 0.3 for an early metal's d and 0.7 for a metal's p."}, "notes": ["Our DFT code projects the states on free atoms' orbitals, made orthogonal by Löwdin's method, and our own script averages over energy, so counts and shares are approximate.", "A shell's centre is the mean energy of the middle 80% of its filled states, over all its element's atoms, and its marks are the means around their 10% and 90% points. Its count includes its share of the bonds, so a formally empty shell has one too.", "What a shell has below the lowest energy that is counted, as in the 2s bands of N, O and F, is left out, so its count can be short.", "Energies are from the valence-band top, and states are counted down to −12 eV, or −17 for Cs 5p and Te 5s. A shell may have gaps between its marks, so its centre is a mean and needn't be a level. Weight in a distant band can pull a mark far out, and the centre too.", "The shares of the highest filled and the lowest empty state are means over any states that are degenerate with them. Those within 0.3 eV can differ, since a flatter band nearby can outweigh that state.", "The rest of the states lies in shells that aren't named, such as most elements' outer s, or in no orbital, as between the atoms. Most metals' empty p shells aren't projected on, so their neighbours' counts and shares take in part of that weight.", "The empty d shell of Ca is projected on for the shares, and not for the counts.", "The empty d shell of Cs isn't projected on, so the other atoms' shares take in part of that weight.", "The d shell of Ca is wide enough to take in part of the neighbours' states, so its weight in the filled states can be too high.", "These states are calculated without spin–orbit coupling, which would split Cs 5p and Te 5p.", "The remaining notes are on the crystal's structure and ground state.", "The gap in r²SCAN is typically 20 to 30% too narrow, by our tests."], "values": {"filled_shells": {"Cs 5p": {"electrons_per_atom": 6.0, "centre_eV": -6.69, "lower_mark_eV": -7.3, "upper_mark_eV": -5.9}, "Te 5s": {"electrons_per_atom": 1.2, "centre_eV": -7.75, "lower_mark_eV": -9.0, "upper_mark_eV": -0.4}, "Te 5p": {"electrons_per_atom": 2.0, "centre_eV": -3.61, "lower_mark_eV": -5.1, "upper_mark_eV": -1.1}, "O 2p": {"electrons_per_atom": 5.1, "centre_eV": -1.8, "lower_mark_eV": -4.5, "upper_mark_eV": -0.4}}, "shares_within_0.3_eV_of_the_valence_band_top_percent": {"O 2p": 71, "Te 5p": 11, "Te 5s": 10, "the rest": 8}, "shares_within_0.3_eV_of_the_conduction_band_bottom_percent": {"Te 5p": 47, "O 2p": 30, "Ca 3d": 1, "the rest": 22}, "shares_of_the_highest_filled_state_percent": {"O 2p": 72, "Te 5p": 9, "Te 5s": 9, "Ca 3d": 1, "the rest": 9}, "shares_of_the_lowest_empty_state_percent": {"Te 5p": 45, "O 2p": 31, "the rest": 24}}, "structure": {"cell": {"a": 6.153, "c": 21.016}, "sites": [["Cs", "6c", 0, 0, 0.1907], ["Ca", "3a", 0, 0, 0], ["Te", "6c", 0, 0, 0.3669], ["O", "18h", 0.1581, 0.8419, 0.5951]], "relaxed_in": "r²SCAN", "starting_structure": "a calculated one, made by putting other elements into a structure from the Materials Project or the Crystallography Open Database and relaxing it with the learned potential PET-OMat"}, "ground_state": {"method": "r²SCAN", "program": "our DFT code", "energy_above_hull_meV_per_atom": 7, "magnetic_order": "none"}, "notes_on_the_results": {"notes": ["The highest energy at which Cs 5p holds most of the states is −6.00 eV, and the next band begins 1.70 eV above that."]}, "run_times": {"this_property": ["Our DFT code, r²SCAN single point with density of states, 2 runs (11 atoms, 5×5×5 k-mesh, 11×11×11 k-mesh for the density of states): 24 to 26 s each on 16 vCPUs (Intel Xeon).", "Of these, the runs added for the analysis of the shells (methods run: r²SCAN) used 6.4 vCPU-minutes.", "Of these, the runs added for the analysis of the band edges (methods run: r²SCAN) used 6.9 vCPU-minutes.", "A calculation may also rest on runs that weren't added for it."]}}